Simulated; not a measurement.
{"formula": "Cu2GeO4", "space_group": "I4_1/amd", "property": "surface energy and band edges", "of": {"face": "(1 1 2)", "termination": "half a plane of O, with half a plane of Cu at 0.10 Å, half a plane of O at 0.19 Å and O at 1.47 Å beneath it as cut"}, "method": {"name": "r²SCAN on a slab", "program": "dft", "known_error": "Magnets with a gap are untested, and on ten faces of other crystals ionisation energies were on average 0.8 eV too low in r²SCAN and 0.4 eV off in HSE06, and up to 1.7 and 1.1 too low."}, "notes": ["The slab was started in the crystal's magnetic order, and no other was tried at the face.", "The band edges are the crystal's own, and leave out the face's states in the gap.", "The moments are sizes, for each element's outermost atoms, however deep those lie. Each is within a sphere whose radius is about 0.4 of its atom's shortest bond, so a change in that bond at the face changes the value by that alone.", "The cut isn't flat, but goes round some atoms.", "The slab's atoms weren't shaken in DFT, so any distortion that orders the orbitals at the face may have been missed. In our tests with a U on six faces whose ions have a choice of orbitals, shaking lowered two surface energies, by 12 and 23%.", "The slab is bare and stoichiometric. A learned potential (PET-OMat) chose its cut and starting positions, from which r²SCAN relaxed it, with its middle held. A reconstruction may have been missed.", "The remaining notes are on the crystal's structure and ground state.", "r²SCAN can choose the wrong magnetic order, or give one to a crystal that really has none."], "caution": "Some of these results are doubtful; see the notes after them.", "values": {"surface_energy_J_per_m2": 1.23, "ionisation_energy_eV": 6.92, "electron_affinity_eV": 5.33, "gap_at_face_eV": 0.5, "filled_surface_states_above_valence_top_eV": 0.19, "empty_surface_states_below_conduction_bottom_eV": 0.9, "tensile_surface_stress_averaged_over_directions_N_per_m": -0.3, "outer_atoms_move_out_from_slab_middle_A": {"O": -0.1}, "moment_within_spheres_of_topmost_atoms_μB": {"Cu": 0.6}, "their_moment_within_spheres_in_the_crystal_μB": {"Cu": 0.67}}, "structure": {"origin_choice": 2, "cell": {"a": 5.556, "c": 9.809}, "sites": [["Cu", "8c", 0, 0, 0], ["Ge", "4b", 0, 0.25, 0.375], ["O", "16h", 0, 0.0094, 0.73]], "relaxed_in": "r²SCAN", "starting_structure": "a calculated one from the Materials Project", "slab": {"atoms": 84, "thickness_A": 18.4, "surface_cell": {"a": 6.28, "b": 7.86, "gamma": 90.0}}}, "ground_state": {"method": "r²SCAN", "program": "dft", "energy_above_hull_meV_per_atom": 42, "magnetic_order": "antiferromagnetic"}, "notes_on_the_results": {"notes": ["Relaxing forms new Ge–O bonds of 1.84 Å in place of severed ones.", "It moves Cu atoms by up to 1.3 Å, so the values are of a face that has rearranged, and may no longer end as it was cut.", "A calculation of the band edges in HSE06 failed.", "The cut breaks 8.1 Cu–O (1.94 Å) and 4.1 Ge–O (1.77 Å) bonds per nm², besides 8.1 Cu–O (2.65 Å) contacts, for the two new faces together.", "The remaining notes are on the crystal's structure and ground state.", "Without a U, the gap in r²SCAN of a compound with moments on an open d shell can be several times too narrow."]}, "run_times": {"this_property": ["The learned potential PET-OMat, first guess at the structure, which DFT may not use (28 atoms): 8 s on 4 vCPUs (Intel Xeon).", "The learned potential PET-OMat, screening and relaxations of candidate slabs, 4 runs: from 85 s (at most 96 atoms, 1 face) to 10 min (at most 184 atoms, 8 faces) on 16 vCPUs, summing to 17 min.", "r²SCAN relaxation in a fixed cell, 8 runs (spin-polarised, cell with vacuum): from 8.4 min (56 atoms, 9 k-points, 6 steps) to 1.7 h (140 atoms, 9 k-points, 6 steps) on 16 vCPUs, summing to 5.4 h.", "r²SCAN single point, 15 runs (spin-polarised): from 35 s (28 atoms, 5×5×5 k-mesh) to 22 min (84 atoms, 25 k-points, cell with vacuum) on 16 vCPUs, summing to 1.8 h.", "r²SCAN single point (28 atoms, 45 k-points, spin-polarised): 51 s on 4 vCPUs (AMD EPYC).", "r²SCAN single point (140 atoms, 16 k-points, spin-polarised, cell with vacuum): 30 min on 32 vCPUs (AMD EPYC).", "r²SCAN single point with band energies, 3 runs (spin-polarised, cell with vacuum): from 21 min (84 atoms, 20 k-points, bands at 16 k-points) to 62 min (84 atoms, 25 k-points, bands at 20 k-points) on 16 vCPUs, summing to 2.4 h.", "r²SCAN single point with band energies (28 atoms, 32 k-points, bands at 1 k-point, spin-polarised): 40 s on 4 vCPUs (AMD EPYC).", "r²SCAN single point with band energies (140 atoms, 16 k-points, bands at 20 k-points, spin-polarised, cell with vacuum): 40 min on 32 vCPUs (AMD EPYC).", "HSE06 single point with band energies (28 atoms, 32 k-points, bands at 4 k-points, spin-polarised): 7.8 min on 16 vCPUs (AMD EPYC).", "HSE06 single point, unfinished (56 atoms, 9 k-points, spin-polarised, cell with vacuum): 20 h on 16 vCPUs (AMD EPYC).", "HSE06 single point, unfinished (84 atoms, 9 k-points, spin-polarised, cell with vacuum): 20 h on 32 vCPUs (AMD EPYC).", "HSE06 single point (84 atoms, 4 k-points, spin-polarised, cell with vacuum): 75 min on 32 vCPUs (AMD EPYC).", "HSE06 single point (56 atoms, 9 k-points, spin-polarised, cell with vacuum): 91 min on 16 vCPUs (AMD EPYC).", "Together these used 1221 vCPU-hours.", "These runs were for 4 cuts of its faces together."]}}